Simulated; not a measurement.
{"formula": "PdIn2Sn2", "space_group": "I4_1/amd", "property": "band gap", "method": {"name": "HSE06, without phonons or spin–orbit coupling", "program": "dft", "known_error": "In our tests HSE06 closed several narrow gaps, of up to 0.3 eV, and an optical one of 0.75 eV. A zero can also be false where the real crystal has a lower symmetry."}, "notes": ["The remaining notes are on the crystal's structure and ground state.", "r²SCAN puts grey tin, the reference for Sn, about 0.1 eV per atom too far below white tin, the metal (against the real difference in Mehl et al., arXiv:2010.07168). So a metal's formation energy can be about 0.1 eV too high for each Sn atom, as our fit to measured intermetallics also finds, with a wide scatter. That changes its energy above the hull only where elemental Sn is a competing phase."], "values": {"band_gap_eV": 0.0, "band_gap_with_spin_orbit_eV": null}, "structure": {"origin_choice": 2, "cell": {"a": 4.69, "c": 22.388}, "sites": [["Pd", "4a", 0, 0.75, 0.125], ["In", "8e", 0, 0.25, 0.0608], ["Sn", "8e", 0, 0.25, 0.2035]], "relaxed_in": "r²SCAN", "starting_structure": "a calculated one from the Alexandria database"}, "ground_state": {"method": "r²SCAN", "program": "dft", "energy_above_hull_meV_per_atom": 166, "band_gap_eV": 0.0, "band_gap_with_spin_orbit_eV": 0.0, "magnetic_order": "none"}, "notes_on_the_results": {"notes": ["HSE06 with spin–orbit coupling wasn't run, since so plain a metal would have no gap with it either."]}, "run_times": {"this_property": ["HSE06 single point with band energies (10 atoms, 64 k-points, bands at 9 k-points): 45 s on 16 vCPUs (Intel Xeon)."]}}